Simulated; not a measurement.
{"formula": "MgNiF4", "space_group": "I4_1md", "property": "Bader charges", "method": {"name": "r²SCAN+U (U = 2.4 eV on Ni), with Bader's analysis of the density", "program": "our DFT code", "known_error": "In our tests on over 100 crystals, our DFT code's and VASP's mean charges of an element differed by 0.01 e in the median, and by about 0.3 e at most, in perchlorates, where our DFT code's match a calculation with all the electrons."}, "notes": ["A Bader charge is not an oxidation state: in a salt it's usually smaller, and in an alloy it also counts how the atoms share the space.", "Our own script averages the atoms' charges, and gives any maximum of the density on a bond between two like atoms of a non-metal or metalloid to those atoms.", "The remaining notes are on the crystal's structure and ground state.", "In our tests on five chlorides and bromides, the gap in r²SCAN with a U was up to 1.5 eV too narrow. We have tested no fluoride, whose gap may be several eV too narrow.", "r²SCAN+U can choose the wrong magnetic order, or give one to a crystal that really has none."], "values": {"mean_charges_e": {"Mg": 1.8, "Ni": 1.51, "F": -0.83}, "mean_basin_volumes_Å3": {"Mg": 4.5, "Ni": 8.8, "F": 13.2}}, "structure": {"cell": {"a": 6.57, "c": 6.117}, "sites": [["Mg", "4a", 0, 0, 0], ["Ni", "4a", 0, 0, 0.4972], ["F", "8b", 0, 0.196, 0.7504], ["F", "8b", 0, 0.1982, 0.2456]], "relaxed_in": "r²SCAN+U (U = 2.4 eV on Ni)", "starting_structure": "a calculated one from the Alexandria database"}, "ground_state": {"method": "r²SCAN+U", "program": "our DFT code", "energy_above_hull_meV_per_atom": 1, "magnetic_order": "antiferromagnetic"}, "run_times": {"this_property": ["Our DFT code, r²SCAN+U single point with Bader charges (12 atoms, 7×7×7 k-mesh, spin-polarised): 24 s on 16 vCPUs (AMD EPYC)."]}}